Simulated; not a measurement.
{"formula": "Sr3MgSb2O9", "space_group": "P-3m1", "property": "Seebeck coefficient against doping and temperature", "of": {"carriers": "electrons"}, "method": {"name": "Boltzmann equation at a constant relaxation time, on r²SCAN's bands with spin–orbit coupling", "program": "The DFT code and BoltzTraP2 26.3.1", "known_error": "In our only tests with gaps over 1 eV in r²SCAN, on three oxides and TiCoSb, whose gaps reach 2.2 eV, it fell short of all 14 measured coefficients, typically by a third."}, "notes": ["BoltzTraP2 interpolated the bands from 177 k-points that symmetry leaves distinct, and misses further points near the edges by about 1 meV.", "Each mass is that of one parabolic band with as many electrons and the same conductivity or Seebeck coefficient.", "The values without an axis are for grains of all orientations side by side.", "While one sign of carrier conducts, the coefficient depends on how the relaxation time changes with energy, and not on its length. The second set of values has scattering in proportion to the density of states, which in doped crystals missed measurements by more, nearly always falling short, and sometimes had the wrong sign.", "The highest power factor is sought among the dopings of 10¹⁷ to 10²¹ per cm³ that give the coefficient the carriers' own sign, and leave the Fermi level within 0.5 eV of the gap.", "Doping only moves the Fermi level in the static crystal's bands, which is crude at 10²¹ per cm³. Phonon drag and polarons are left out, and whether the crystal can be so doped or so heated isn't calculated.", "The remaining notes are on the crystal's structure and ground state.", "The gap in r²SCAN is typically 20 to 30% too narrow, by our tests."], "caution": "Some of these results are doubtful; see the notes after them.", "values": {"net_doping_per_cm3": [1e+18, 1e+19, 1e+20, 1e+21], "seebeck_coefficient_microvolt_per_K": {"300 K": [-340, -157, -44, null], "600 K": [-430, -238, -85, null], "900 K": [-485, -290, -120, null]}, "seebeck_coefficient_with_scattering_by_density_of_states_microvolt_per_K": {"300 K": [-290, -117, -24, null], "600 K": [-379, -190, -50, null], "900 K": [-431, -238, -76, null]}, "seebeck_coefficient_by_axis_microvolt_per_K": {"a": {"300 K": [-340, -158, -45, null], "600 K": [-432, -239, -86, null], "900 K": [-487, -292, -123, null]}, "c": {"300 K": [-338, -155, -41, null], "600 K": [-427, -234, -80, null], "900 K": [-479, -284, -112, null]}}, "conductivity_over_relaxation_time_1e18_per_ohm_m_s": {"300 K": [0.092, 0.91, 8.2, null], "600 K": [0.088, 0.87, 8.0, null], "900 K": [0.085, 0.84, 7.8, null]}, "conductivity_over_relaxation_time_by_axis_1e18_per_ohm_m_s": {"a": {"300 K": [0.1, 0.99, 9.1, null], "600 K": [0.096, 0.96, 8.9, null], "900 K": [0.093, 0.93, 8.8, null]}, "c": {"300 K": [0.076, 0.75, 6.4, null], "600 K": [0.072, 0.71, 6.2, null], "900 K": [0.068, 0.67, 6.0, null]}}, "fermi_level_above_the_conduction_band_bottom_eV": {"300 K": [-0.03, 0.04, 0.24, null], "600 K": [-0.13, 0.0, 0.23, null], "900 K": [-0.24, -0.05, 0.21, null]}, "conductivity_mass_in_electron_masses": {"300 K": [0.31, 0.31, 0.34, null], "600 K": [0.32, 0.32, 0.35, null], "900 K": [0.33, 0.34, 0.36, null]}, "seebeck_mass_in_electron_masses": {"300 K": [0.3, 0.3, 0.32, null], "600 K": [0.31, 0.31, 0.32, null], "900 K": [0.31, 0.31, 0.32, null]}, "highest_power_factor_over_relaxation_time_1e10_W_per_m_K2_s": {"300 K": 2.3, "600 K": 6.3, "900 K": 11}, "doping_at_that_power_factor_per_cm3": {"300 K": 1e+19, "600 K": 4e+19, "900 K": 8e+19}, "seebeck_coefficient_at_that_power_factor_microvolt_per_K": {"300 K": -134, "600 K": -134, "900 K": -134}, "gap_of_these_bands_eV": 2.04}, "structure": {"cell": {"a": 5.638, "c": 6.935}, "sites": [["Sr", "1a", 0, 0, 0], ["Sr", "2d", "1/3", "2/3", 0.3481], ["Mg", "1b", 0, 0, 0.5], ["Sb", "2d", "1/3", "2/3", 0.8264], ["O", "3e", 0.5, 0, 0], ["O", "6i", 0.1687, 0.8313, 0.674]], "relaxed_in": "r²SCAN", "starting_structure": "a calculated one from the Alexandria database"}, "ground_state": {"method": "r²SCAN", "program": "dft", "energy_above_hull_meV_per_atom": 0, "magnetic_order": "none"}, "notes_on_the_results": {"notes": ["The bands have a gap of 2.04 eV, against a gap of 2.04 eV without spin–orbit coupling.", "Within 0.3 eV of their bottom, the conduction bands have minima at Γ (one valley).", "A null Seebeck coefficient at one doping is where the Fermi level would lie over 0.5 eV beyond the gap, which wasn't calculated."]}, "run_times": {"this_property": ["r²SCAN+SOC single point with band energies, 3 runs (15 atoms, 4×4×4 k-mesh): from 9 s (bands at 18 k-points) to 38 s (bands at 157 k-points) on 16 vCPUs (AMD EPYC), summing to 59 s.", "BoltzTraP2, band interpolation and Boltzmann transport (15 atoms, 10 bands, 177 irreducible k-points): 6 s on 4 vCPUs (AMD EPYC).", "BoltzTraP2, band interpolation and search for valleys (15 atoms, 10 bands, 177 irreducible k-points): 3 s on 4 vCPUs (AMD EPYC).", "Together these used 16 vCPU-minutes."]}}